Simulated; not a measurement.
{"formula": "Au5GaSb", "space_group": "P4/mmm", "property": "Bader charges", "method": {"name": "r²SCAN, with Bader's analysis of the density", "program": "our DFT code", "known_error": "In our tests on over 100 crystals, our DFT code's and VASP's mean charges of an element differed by 0.01 e in the median, and by about 0.3 e at most, in perchlorates, where our DFT code's match a calculation with all the electrons."}, "notes": ["A Bader charge is not an oxidation state: in a salt it's usually smaller, and in an alloy it also counts how the atoms share the space.", "Our own script averages the atoms' charges, and gives any maximum of the density on a bond between two like atoms of a non-metal or metalloid to those atoms.", "Electrons between the atoms, as in an electride, count as an atom's unless the density has a maximum there.", "The values leave out spin–orbit coupling."], "structure": {"cell": {"a": 4.084, "c": 8.215}, "sites": [["Au", "1a", 0, 0, 0], ["Au", "4i", 0, 0.5, 0.2503], ["Ga", "1c", 0.5, 0.5, 0], ["Sb", "1b", 0, 0, 0.5]], "relaxed_in": "r²SCAN", "starting_structure": "a calculated one from the Alexandria database"}, "values": {"mean_charges_e": {"Au": -0.27, "Ga": 0.71, "Sb": 0.62}, "mean_basin_volumes_Å3": {"Au": 20.3, "Ga": 13.1, "Sb": 22.5}}, "ground_state": {"method": "r²SCAN", "program": "our DFT code", "energy_above_hull_meV_per_atom": 109, "magnetic_order": "none"}, "run_times": {"this_property": ["Our DFT code, r²SCAN single point with Bader charges (7 atoms, 648 k-points): 17 s on 4 vCPUs (AMD EPYC)."]}}